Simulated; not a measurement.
{"formula": "CaSiN2", "space_group": "Pbca", "property": "the gap and the moments in a hybrid functional", "method": {"name": "a hybrid functional, starting from the crystal as relaxed in r²SCAN", "program": "dft", "settings": {"hybrid": "r2SCAN0"}, "run_in": "r²SCAN0", "as_run": ["The DFT code calculated the crystal as relaxed in r²SCAN, with no atom moved, in r²SCAN0, which has 25% exact exchange at every range, with the rest of exchange and correlation from r²SCAN."], "in_general": "Bands and any moments are made self-consistent in the hybrid from the ground state's magnetic order, with atoms held and without spin–orbit coupling. The less a crystal screens, the more exact exchange it needs. In our tests against 125 nonmagnetic solids' measured gaps, HSE06 was mostly nearer where PBE0 gave under 5 eV, which averaged 0.5 too wide. PBE0 was nearer above. Beyond 6.5 eV both fell short. The DFT code gives the levels and the moments, and our own scripts find the band edges among them."}, "notes": ["The DFT code calculated the crystal as relaxed in r²SCAN, with no atom moved, in r²SCAN0, which has 25% exact exchange at every range, with the rest of exchange and correlation from r²SCAN."], "values": {"band_gap_by_r²SCAN0_in_eV": 5.8}, "structure": {"cell": {"a": 5.121, "b": 10.196, "c": 14.788}, "sites": [["Ca", "8c", 0.1521, 0.2257, 0.1875], ["Ca", "8c", 0.241, 0.509, 0.5651], ["Si", "8c", 0.1837, 0.23, 0.4373], ["Si", "8c", 0.2272, 0.5163, 0.812], ["N", "8c", 0.0949, 0.5232, 0.2156], ["N", "8c", 0.1486, 0.7231, 0.0354], ["N", "8c", 0.1953, 0.5732, 0.4091], ["N", "8c", 0.2234, 0.1799, 0.8382]], "relaxed_in": "r²SCAN", "starting_structure": "a measured one from the Crystallography Open Database"}, "notes_on_the_results": {"notes": ["Band gap (r²SCAN0): 5.80 eV, direct, at Γ. r²SCAN's own gap is 4.01 eV, and direct."]}, "run_times": {"this_calculation": ["r²SCAN0 single point with band energies (64 atoms, 8 k-points, bands at 5 k-points): 76 s on 32 vCPUs (Intel Xeon)."]}}